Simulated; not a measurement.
{"formula": "LiTaF6", "space_group": "R-3", "property": "refractive index and optical absorption", "method": {"name": "r²SCAN by independent particles, moved to HSE06's gap, without excitons, local fields, phonons or spin–orbit coupling", "program": "dft", "known_error": "In our tests on 54 crystals with direct gaps over 1.2 eV, it missed the refractive index measured below the gap by 3% on average, while Abbe numbers were about a quarter too high, and absorption near the edge was often only half the measured."}, "notes": ["The onsets share the error of HSE06's gap. We have no test on such crystals, and in our tests on other compounds of early transition metals HSE06 was usually wider than the measured gap, mostly an edge of absorption, by 0.4 to 1.0 eV.", "Coordinates of k are in the reciprocal axes of the conventional cell.", "The remaining notes are on the crystal's structure and ground state.", "The gap of a halide in r²SCAN is typically 25 to 35% too narrow, by our tests.", "With spin–orbit coupling a gap in r²SCAN is usually too narrow, so it needn't be nearer the real one than the gap without."], "caution": "Some of these results are doubtful; see the notes after them.", "structure": {"cell": {"a": 5.205, "c": 13.618}, "sites": [["Li", "3a", 0, 0, 0], ["Ta", "3b", 0, 0, 0.5], ["F", "18f", 0.0088, 0.4023, 0.2475]], "relaxed_in": "r²SCAN", "starting_structure": "a calculated one from the Materials Project"}, "values": {"refractive_index_at_long_wavelengths": 1.49, "electronic_permittivity": 2.22, "refractive_index_at_589_nm": 1.5, "birefringence_at_long_wavelengths": 0.0, "birefringence_at_589_nm": 0.0, "abbe_number": 68, "onset_of_direct_absorption_at_1_per_μm_eV": 8.71, "onset_above_band_gap_eV": 0.05, "onset_of_direct_absorption_at_10_per_μm_eV": 8.78, "direct_absorption_at_589_nm_per_μm": 0, "efficiency_of_an_ideal_solar_cell_0.5_μm_thick_by_direct_absorption_percent": 0.0}, "ground_state": {"method": "r²SCAN", "program": "dft", "energy_above_hull_meV_per_atom": 0, "magnetic_order": "none"}, "notes_on_the_results": {"notes": ["Every transition is moved up by 1.54 eV, which makes the least direct gap 8.71 eV, as in HSE06. The band gap in HSE06 is 8.66 eV, and without phonons nothing is absorbed between the two.", "The transition across r²SCAN's least direct gap, at a point near k = (0, 0.34, 0.03), is weak: its Kane energy 2|p|²/m is 0.05 eV, as a mean over polarisations (0.02 across c and 0.11 along c). The first transition at that point whose mean Kane energy is 1 eV or more lies 0.41 eV higher. But absorption is strong just above that gap, so the transition across the least direct gap doesn't describe the edge.", "Up to 16 eV, the mean ε₂, smoothed, has peaks of 7.5 at 9.2 eV and 3.6 at 14.1 eV.", "Spin–orbit coupling, which is left out, narrows the least direct gap by 0.12 eV, and may move the onsets by as much."]}, "run_times": {"this_property": ["HSE06 single point with band energies (8 atoms, 4×4×4 k-mesh, bands at 1 k-point): 6 s on 16 vCPUs (AMD EPYC).", "r²SCAN single point with independent-particle optics, 2 runs (8 atoms, 162 k-points): 7 s (1 k-point for the optics, 24 empty bands) and 4.5 min (33 empty bands) on 4 vCPUs (AMD EPYC).", "Together these used 20 vCPU-minutes."]}}